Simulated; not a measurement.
{"formula": "YCu", "space_group": "Pm-3m", "property": "relaxed structure and ground state", "method": {"name": "r²SCAN+rVV10", "program": "dft", "in_general": "The crystal is relaxed with density functional theory in a plane-wave PAW code, using r²SCAN+rVV10, with spin. That is r²SCAN, a meta-GGA functional, with the nonlocal rVV10 term for dispersion forces. DFT starts from a learned potential's guess (PET-MAD or PET-OMat) where that lies near the starting structure, and from the starting structure too where the guess goes far. A few collinear magnetic orders are tried wherever a moment survives, and the relaxation keeps the starting symmetry unless such an order lowers it. All this is at 0 K, for perfectly ordered crystals, without zero-point energy, spin–orbit coupling or a Hubbard U."}, "structure": {"cell": {"a": 3.448}, "sites": [["Y", "1a", 0, 0, 0], ["Cu", "1b", 0.5, 0.5, 0.5]], "relaxed_in": "r²SCAN+rVV10", "starting_structure": "a calculated one from the Materials Project", "before_relaxation": {"space_group": "Pm-3m", "cell": {"a": 3.458}, "sites": [["Y", "1a", 0, 0, 0], ["Cu", "1b", 0.5, 0.5, 0.5]]}}, "values": {"volume_Å3_per_atom": 20.49, "density_g_per_cm3": 6.18, "formation_energy_eV_per_atom": -0.215, "cohesive_energy_eV_per_atom": 4.45, "band_gap_eV": 0.0, "magnetic_order": "none"}, "notes_on_the_results": {"notes": ["Relaxed YCu: space group Pm-3m, 2 atoms in the primitive cell, 20.49 Å³ per atom, 6.18 g/cm³", "Neighbours: Y has 8 Cu at 2.99 Å and 6 Y at 3.45 Å. Cu has 8 Y at 2.99 Å and 6 Cu at 3.45 Å.", "Formation energy: −0.215 eV per atom, from hcp Y (space group P6_3/mmc, ferromagnetic in r²SCAN+rVV10, unlike the real metal; the moments lower it by about 40 meV per atom) and fcc Cu (space group Fm-3m).", "Cohesive energy: 4.45 eV per atom, from free atoms. The elements' own are Y 4.34, Cu 4.13. The calculated values leave out spin–orbit coupling, which lowers the cohesive energy of this crystal by 0.02 eV per atom, to 4.43. That estimate has only the changes in the elements' own cohesive energies.", "Magnetism: no moments. No lower state came from starting with parallel or opposed spins.", "Band gap (r²SCAN+rVV10): none, so it is a metal. The density of states at the Fermi level, averaged over about 0.1 eV, is 0.53 per eV per atom."]}, "run_times": {"this_calculation": ["r²SCAN+rVV10 single point, 10 runs: from 4 s (2 atoms, 1,372 k-points, light settings) to 16 s (2 atoms, 1,372 k-points, spin-polarised, light settings) on 4 vCPUs, summing to 66 s.", "r²SCAN+rVV10 relaxation, 2 runs (2 atoms): 6 s (2,000 k-points, 5 steps) and 24 s (5,324 k-points, 2 steps) on 4 vCPUs.", "r²SCAN+rVV10 single point with band energies (2 atoms, 1,024 k-points, bands at 190 k-points): 5 s on 4 vCPUs (AMD EPYC).", "Together these used 6.7 vCPU-minutes."]}}